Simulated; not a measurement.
{"formula": "La2Ni2In", "space_group": "P4/mbm", "property": "phonon-limited electrical resistivity", "method": {"name": "Harmonic phonons and their coupling to the electrons by linear response in r²SCAN, without spin–orbit coupling, and then the Boltzmann equation, whose result our own script scales to the converged plasma energy", "program": "dft", "known_error": "In our tests it gave 0.35 to 1.6 times the measured resistivities of 37 compounds, and typically 0.85 times."}, "notes": ["The mesh of phonons stands for a supercell 13 Å wide. The electrons' smearing of 0.4 eV, with which the phonons were calculated, can hide a weak charge-density wave. For the sums over the Fermi surface, the phonons and their coupling were interpolated onto a much denser mesh.", "The resistivity that is given without an axis is the inverse of the conductivity's mean over directions, the mean free path is a mean too, and the plasma energy a root mean square.", "In our tests on 20 superconductors, λ in r²SCAN was typically 1.5 times the value inferred from experiment.", "The remaining notes are on the crystal's structure and ground state.", "A real form can lie above another if it is made at high pressure or temperature. DFT can also misrank two forms, as r²SCAN puts rutile above anatase, and hcp Co above bcc."], "caution": "Some of these results are doubtful; see the notes after them.", "values": {"resistivity_300K_microohm_cm": 67, "resistivity_by_axis_300K_microohm_cm": {"a": 76, "c": 53}, "resistivity_rise_300K_percent_per_K": 0.34, "resistivity_77K_microohm_cm": 15, "resistivity_of_8nm_wire_along_best_of_three_axes_300K_microohm_cm": 63, "current_weighted_mean_free_path_300K_nm": 2.6, "drude_lifetime_300K_fs": 5.5, "electronic_thermal_conductivity_by_wiedemann_franz_300K_W_per_m_K": 11, "plasma_energy_eV": 3.7, "plasma_energy_by_axis_eV": {"a": 3.4, "c": 4.1}, "root_mean_square_fermi_speed_1e6_m_per_s": 0.41, "states_of_both_spins_at_fermi_level_per_eV_per_atom": 0.69, "electron_phonon_coupling_lambda": 0.71, "transport_electron_phonon_coupling": 0.74, "phonon_energy_below_which_half_of_the_transport_coupling_lies_meV": 8.3, "phonon_energy_below_which_half_of_the_resistivity_at_77K_lies_meV": 7.8}, "measured": ["The measured resistivity is 63 μΩ cm, along c, including a residual resistivity of about 16 μΩ cm, at 300 K, by passing current along c, on a single crystal (Maiwald et al., arXiv:2008.06104, 2020).", "A measured resistivity includes scattering by defects, and in a magnet by spins.", "Measured: electron–phonon coupling constant 0.46 (single crystal, by McMillan's formula, McMillan equation).", "Measured: resistivity 63 μΩ cm (tetragonal Mo2FeB2 type, single crystal, along c, 300 K, electrical transport)."], "structure": {"cell": {"a": 7.615, "c": 3.889}, "sites": [["La", "4g", 0.178, 0.678, 0], ["Ni", "4h", 0.3835, 0.8835, 0.5], ["In", "2b", 0, 0, 0.5]], "relaxed_in": "r²SCAN", "starting_structure": "a calculated one from the Materials Project"}, "ground_state": {"method": "r²SCAN", "program": "dft", "energy_above_hull_meV_per_atom": 16, "magnetic_order": "none"}, "notes_on_the_results": {"notes": ["In μΩ cm, the resistivity is 1207 times the transport coupling, λ_tr, over the square of the plasma energy in eV, times 0.99 for how fully 300 K excites the phonons, and times 1.02 for the rest: the current favours the states that scatter least, and the bands change within kT of the Fermi level. The rise with temperature and the value at 77 K are by Ziman's formula, which at 77 K lay 10 to 80% above the full Boltzmann equation in our tests.", "The mean free path is so short that a real crystal's resistivity would begin to saturate, below the value given. The wire is a square one along c, the best of three directions at right angles, whose walls scatter every electron diffusely. Wires in other directions may differ: in our two tests on cubic metals, they gave up to 7% more in NiAl, and about twice as much in ReO₃.", "The mean free path isn't scaled to the converged plasma energy, and its convergence with the mesh for the Fermi surface wasn't checked. With an eighth of the points on the mesh for the Fermi surface, the resistivity comes out within 1%, and the wire's differs by 1%. The full mesh's density of states is within 3% of the converged one. The phonons' own mesh wasn't refined. At q = (0.5, 0, 0) and q = (0.5, 0, 0.5) in the reciprocal axes of the cell that is given, where a distortion would double the primitive cell, the phonons are merely interpolated, so an instability there could be missed.", "The remaining notes are on the crystal's structure and ground state.", "The crystal lies 16 meV per atom above another structure of this formula, one built by analogy with a form of Sm₂Ni₂In, in space group Cmmm."]}, "run_times": {"this_property": ["r²SCAN single point, 2 runs (10 atoms): 9 s (54 k-points) and 26 s (400 k-points) on 4 vCPUs.", "r²SCAN relaxation (10 atoms, 160 k-points, 4 steps): 15 s on 4 vCPUs (AMD EPYC).", "r²SCAN DFPT electron–phonon coupling with its ground state, Boltzmann resistivity and Eliashberg equations (10 atoms, 216 k-points, 8-point q-mesh, 1,728-point fine k- and q-mesh): 37 min on 60 vCPUs (Intel Xeon).", "Together these used 37 vCPU-hours."]}}